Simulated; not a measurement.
{"formula": "V9O17", "space_group": "P-1", "property": "magnetic ground state among collinear orders", "method": {"name": "r²SCAN", "program": "dft", "known_error": "On oxides and halides that come out as metals without a U in our tests, it told rightly whether a magnet has a net moment or is an antiferromagnet in 25 of 44, and gave moments to 32 of 38 that have no magnetic order. Its competing phases and elements may have used one too. Put on one zero, their energies agreed within 0.13 meV per atom in nine of ten, but about one magnetic run in fifty ended in another state."}, "notes": ["The moments are spins alone, and a site's is that within a sphere whose radius is about 0.4 of its atom's shortest bond.", "A label such as V1 counts that element's sites, in the structure's order.", "The polarisation is averaged over about 0.1 eV.", "Without a U, r²SCAN can turn an insulating oxide or halide with moments into a metal.", "r²SCAN can give a metal moments that are too large, or that the real one lacks, and can choose the wrong order."], "caution": "Some of these results are doubtful; see the notes after them.", "structure": {"cell": {"a": 5.413, "b": 6.989, "c": 14.512, "alpha": 96.88, "beta": 90.86, "gamma": 108.97}, "sites": [["V", "1a", 0, 0, 0], ["V", "1c", 0, 0.5, 0], ["V", "2i", 0.1758, 0.4095, 0.7728], ["V", "2i", 0.1717, 0.9116, 0.7769], ["V", "2i", 0.2504, 0.8928, 0.337], ["V", "2i", 0.2514, 0.4033, 0.3396], ["V", "2i", 0.3055, 0.8082, 0.5446], ["V", "2i", 0.2992, 0.3068, 0.5407], ["V", "2i", 0.4027, 0.788, 0.1118], ["V", "2i", 0.4099, 0.2909, 0.1131], ["O", "2i", 0.0353, 0.8146, 0.4555], ["O", "2i", 0.0545, 0.6339, 0.1278], ["O", "2i", 0.0524, 0.116, 0.7293], ["O", "2i", 0.1125, 0.7661, 0.6387], ["O", "2i", 0.1233, 0.2921, 0.0379], ["O", "2i", 0.1326, 0.6032, 0.3069], ["O", "2i", 0.1919, 0.2563, 0.2222], ["O", "2i", 0.2252, 0.0377, 0.8956], ["O", "2i", 0.2959, 0.5399, 0.4795], ["O", "2i", 0.2835, 0.6909, 0.805], ["O", "2i", 0.2966, 0.0079, 0.0808], ["O", "2i", 0.3497, 0.1867, 0.4052], ["O", "2i", 0.3639, 0.6687, 0.9892], ["O", "2i", 0.3872, 0.4479, 0.66], ["O", "2i", 0.463, 0.1075, 0.571], ["O", "2i", 0.4635, 0.4124, 0.8451], ["O", "2i", 0.4762, 0.9408, 0.2469]], "relaxed_in": "r²SCAN", "starting_structure": "a calculated one from the Materials Project"}, "values": {"magnetic_order": "ferromagnetic", "kind_of_order_is_decided_in_this_method": true, "net_moment_μB_per_formula_unit": 11.0, "magnetisation_T": 0.5, "site_moments_μB": {"V1": 1.17, "V2": 1.12, "V3": 0.96, "V4": 0.98, "V5": 1.04, "V6": 1.05, "V7": 0.93, "V8": 0.83, "V9": 1.01, "V10": 1.02, "O1": -0.08, "O2": -0.09, "O3": -0.06, "O4": -0.1, "O5": -0.09, "O6": -0.08, "O7": -0.07, "O8": -0.08, "O10": -0.08, "O11": -0.09, "O13": -0.09, "O14": -0.06, "O16": -0.07, "O17": -0.11}, "spin_polarisation_at_fermi_level_percent": 100, "whole_band_gap_of_the_insulating_spin_eV": 2.78, "list_of_orders": [{"order": "parallel spins", "energy_meV_per_magnetic_atom": 0}, {"order": "parallel spins on V1, V3, V4, V5, V6, V7, V8, V9 and V10 with V2 opposed", "energy_meV_per_magnetic_atom": 22}, {"order": "spins opposed in none of the V2–V9 pairs at 2.77 Å, none of the V7–V8 pairs at 2.78 Å, all of the V1–V10 pairs at 2.81 Å, none of the V3–V5 pairs at 2.87 Å, none of the V4–V6 pairs at 2.94 Å, all of the V1–V4 pairs at 3.42 Å, none of the V5–V6 pairs at 3.43 Å and none of the V6–V7 pairs at 3.46 Å", "energy_meV_per_magnetic_atom": 25}, {"order": "spins opposed in none of the V2–V9 pairs at 2.77 Å, none of the V7–V8 pairs at 2.78 Å, none of the V1–V10 pairs at 2.81 Å, all of the V3–V5 pairs at 2.87 Å, none of the V4–V6 pairs at 2.94 Å, none of the V1–V4 pairs at 3.42 Å, all of the V5–V6 pairs at 3.43 Å and none of the V6–V7 pairs at 3.46 Å", "energy_meV_per_magnetic_atom": 31}]}, "ground_state": {"method": "r²SCAN", "program": "dft", "energy_above_hull_meV_per_atom": 3}, "notes_on_the_results": {"notes": ["By their coarse meshes of k-points, the list's energies can be several meV off.", "The pairs that O bridges at over 140° are V–O–V at 3.51 Å (143°).", "This is the lowest state found from 51 collinear starts. The list's distances and energies, per V, are from rougher runs with fewer k-points, on the structure relaxed from parallel spins. With the two compared states relaxed and with the full k-points, the best other state lies 13.1 meV per V higher. The list leaves out further states, from +31 up.", "It is a half-metal, with its gap in the minority spin."]}}